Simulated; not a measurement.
{"material": "Hf0.5Zr0.5O2 with Ce on 6.25% of the cation sites, as a (001) film at -1% biaxial strain", "series": ["Hf0.5Zr0.5O2 with 2 X on cation sites, in a cell of 32 formula units, as a (001) film at -1% strain: the element X changes", "Hf0.5Zr0.5O2 with 2 Ce on cation sites, in a cell of 32 formula units, as a (001) film: the strain changes", "Fluorite oxides with 2 Ce on cation sites, in a cell of 32 formula units, as a (001) film at -1% strain: the host changes"], "method": "Plane-wave PAW DFT in our DFT code, with static nuclei, in a neutral periodic cell of 32 formula units, Hf15Zr15Ce2O64. Structures were searched with the learned potential PET-MAD, which also proposed the steps, and relaxed on r²SCAN+rVV10's forces at the k-point (¼, ¼, ¼). Values in r²SCAN, PBEsol and LDA are each relaxed again in that functional, on its own lattice, and HSE06's are single points on the r²SCAN+rVV10 structures. Energies, gaps and charges are taken on four k-points that include Γ, after a search for lower electronic states, which also tries spin in the main method, and in the others if the gap is narrow. A gap is between the last filled and the first empty level there, a defect's included. The smooth cutoff is centred at 570 eV, or 510 eV in HSE06. The film is a bulk cell with no surfaces, whose plane is held at this strain from the same composition's stress-free polar phase (positive is tensile). It can stretch and shear out of that plane. The polar phase's long axis is a, its polar and spacer layers alternate along b, and its polar axis is c. Space groups are those of the pure oxides. Each phase was tested for a plateau by relaxing its atoms further, towards 0.001 eV/Å, and then its cell if they moved, and any fall of over 0.5 meV per formula unit was kept. The cations are in one fixed quasi-random arrangement. Coordinations are Hoppe's effective ones, with their weighted bond lengths. The search for the tetragonal phase leans against forms in which Hf and Zr lose their eighth bond, and of two searches for a sevenfold phase, one that keeps it whole is preferred to one that half collapses. Each rival phase is clamped to the same plane, in the lowest of the orientations that fit it best. The polar phase has the film's named orientation, and is listed again in its own lowest one, which is the fair match for its rivals. Lattices are in the first one's axes. The orientations that are tried follow the pure phase's shape and symmetry, so with dopants or vacancies an untried one can lie lower. The other methods keep the main one's orientations, which needn't be their lowest, as the functionals differ in how far they favour a denser one. A phase that wasn't found may last in an orientation that fits less well. Two cells' levels are lined up by the mean electrostatic potential at their O atoms. There is no vibrational, surface or interface energy.", "known_errors": ["The checks against measurements give mean differences, for r²SCAN+rVV10 unless another method is named. Our marks were set beforehand. A value's is in brackets, and changes between compositions or stresses have to be within 50% of their size, with 80% going the right way.", "The polar phase's lattice constants, against measured ones of HfO2 with Ce, Y or Zr and of ZrO2: 0.6% off on 16 values (mark 1%). This met our marks.", "The HSE06 gap, against a film of Hf0.5Zr0.5O2: 6% too high on 1 value (mark 10%). This met our marks.", "The tetragonal phase's energy over the monoclinic's at 0 K, against the heats of that change in hot HfO2 and ZrO2: 28% too high on 2 values (mark 30%); the change is 98% off. This missed our marks.", "Whether the dopants with which one lab found a high remanent polarisation (Y, La, Sr, Ba, Nd, Sm and Er) favour polar over monoclinic HfO2, at 6.25%, more than those with a low one (Al, Ga, In, Mg, Co and Ni): 42 of 42 pairs go the right way. This met our marks. The order within either group wasn't tested.", "Which way HfO2's phases move with more Y, Sr, Ba, Mg or Ce, against experiment: 5 of 6 go the right way. This met our marks. The wrong one is Mg's.", "Other dopants weren't checked, nor the effects of vacancies or strain.", "VASP's r²SCAN+rVV10 differs by 6% on 23 energies (of 36 meV per formula unit on average).", "In undoped crystals, on 33 energies (of 47 meV per formula unit on average), the differences from the RPA are 6% for r²SCAN+rVV10, 33% for r²SCAN, 13% for PBEsol, 35% for LDA and 50% for HSE06.", "A doped cell's stress-free phases are searched twice, the second time harder. So a lower form may remain.", "Another quasi-random arrangement of the dopants changed 84 energies between phases by 24% on average, and 28 meV per formula unit at most."], "doubts": ["Some of these results are doubtful; see the notes after them."], "energy_over_the_polar_phase_meV_per_formula_unit": {"monoclinic (P2₁/c)": {"r²SCAN+rVV10": -15.9, "r²SCAN": -31.2, "PBEsol": -32.4, "LDA": -19.2, "HSE06": -39.5, "methods_agree_on_the_sign": "yes"}, "antipolar orthorhombic (Pbca)": {"r²SCAN+rVV10": -17.8, "r²SCAN": -14.4, "PBEsol": -14.5, "LDA": -15.9, "HSE06": -12.9, "methods_agree_on_the_sign": "yes"}, "tetragonal (P4₂/nmc)": {"r²SCAN+rVV10": 41.2, "r²SCAN": 44.9, "PBEsol": 36.3, "LDA": 23.0, "HSE06": 41.4, "methods_agree_on_the_sign": "yes"}, "non-polar orthorhombic (Pbcn)": {"r²SCAN+rVV10": 77.7, "r²SCAN": 39.6, "PBEsol": 75.9, "HSE06": 12.6, "methods_agree_on_the_sign": "yes among these, but there is no value in LDA"}, "best-oriented polar": {"r²SCAN+rVV10": 0.0, "r²SCAN": 0.0, "PBEsol": 0.0, "LDA": 0.0, "HSE06": 0.0, "methods_agree_on_the_sign": "too close to tell"}}, "lowest_of_these": {"r²SCAN+rVV10": "antipolar or monoclinic (within 2 meV)", "r²SCAN": "monoclinic", "PBEsol": "monoclinic", "LDA": "monoclinic", "HSE06": "monoclinic"}, "changes": {"from": "Hf0.5Zr0.5O2 with Ce on 6.25% of the cation sites, as a (001) film at 0% biaxial strain", "the monoclinic (P2₁/c) phase's energy over that of the polar phase in the film's named orientation, in meV per formula unit": {"r²SCAN+rVV10": 3.2, "r²SCAN": 2.2, "PBEsol": 3.7, "LDA": 4.8, "HSE06": 2.8, "methods_agree_on_the_sign": "yes"}, "the antipolar orthorhombic (Pbca) phase's energy over that of the polar phase in the film's named orientation, in meV per formula unit": {"r²SCAN+rVV10": -6.5, "r²SCAN": -7.3, "PBEsol": -5.9, "LDA": -5.1, "HSE06": -8.3, "methods_agree_on_the_sign": "yes"}, "the tetragonal (P4₂/nmc) phase's energy over that of the polar phase in the film's named orientation, in meV per formula unit": {"r²SCAN+rVV10": -6.1, "PBEsol": -7.4, "LDA": -11.9, "HSE06": -6.4, "methods_agree_on_the_sign": "yes among these, but there is no value in r²SCAN", "note": "The other case's record lists a doubt on this."}, "the non-polar orthorhombic (Pbcn) phase's energy over that of the polar phase in the film's named orientation, in meV per formula unit": {"r²SCAN+rVV10": -22.4, "r²SCAN": -22.8, "PBEsol": -20.7, "HSE06": -22.3, "methods_agree_on_the_sign": "yes among these, but there is no value in LDA", "note": "The other case's record lists a doubt on this."}, "the best-oriented polar phase's energy over that of the polar phase in the film's named orientation, in meV per formula unit": {"r²SCAN+rVV10": 0.0, "r²SCAN": 0.0, "PBEsol": 0.0, "LDA": 0.0, "HSE06": 0.0, "methods_agree_on_the_sign": "too close to tell"}, "the polar phase's gap, in eV": {"r²SCAN+rVV10": 0.05, "r²SCAN": 0.05, "PBEsol": 0.05, "LDA": 0.05, "HSE06": 0.08, "methods_agree_on_the_sign": "yes"}, "the polar phase's last filled and first empty levels, in eV": {"HSE06": [0.01, 0.08]}}, "phases": {"polar orthorhombic (Pca2₁)": {"search": "PET-MAD relaxed 17 starts, of which 17 kept this phase, and r²SCAN+rVV10 refined 1.", "r²SCAN+rVV10": {"a_b_c_A": [5.218, 5.016, 5.126], "angles_deg": [89.6, 90.1, 90.0], "volume_per_cation_site_A3": 33.54, "by_element": {"Ce": {"coordination": 6.7, "bond_A": 2.255, "bader_charge_e": 2.41}, "Hf": {"coordination": 6.8, "bond_A": 2.128, "bader_charge_e": 2.73}, "Zr": {"coordination": 6.8, "bond_A": 2.14, "bader_charge_e": 2.69}, "O": {"coordination": 3.4, "bond_A": 2.137, "bader_charge_e": -1.34}}, "mean_anion_shifts_from_fluorite_A": {"tetragonal_along_a": 0.343, "polar_along_c": 0.286, "antipolar_along_c": 0.285}, "mean_stress_in_the_plane_GPa": -4.7, "rms_shift_from_the_pure_phase_A": 0.07}, "r²SCAN": {"a_b_c_A": [5.233, 5.028, 5.14], "angles_deg": [89.6, 90.1, 90.0]}, "PBEsol": {"a_b_c_A": [5.208, 5.011, 5.12], "angles_deg": [89.6, 90.1, 90.0]}, "LDA": {"a_b_c_A": [5.163, 4.974, 5.08], "angles_deg": [89.6, 90.1, 90.0]}, "gap_eV": {"r²SCAN+rVV10": 2.43, "r²SCAN": 2.38, "PBEsol": 2.14, "LDA": 2.2, "HSE06": 4.07}}, "monoclinic (P2₁/c)": {"search": "PET-MAD relaxed 20 starts, of which 20 kept this phase, and r²SCAN+rVV10 refined 4.", "r²SCAN+rVV10": {"a_b_c_A": [5.218, 5.016, 5.325], "angles_deg": [98.1, 90.0, 90.0], "volume_per_cation_site_A3": 34.5, "by_element": {"Ce": {"coordination": 6.6, "bond_A": 2.239, "bader_charge_e": 2.41}, "Hf": {"coordination": 6.7, "bond_A": 2.121, "bader_charge_e": 2.72}, "Zr": {"coordination": 6.7, "bond_A": 2.134, "bader_charge_e": 2.68}, "O": {"coordination": 3.4, "bond_A": 2.132, "bader_charge_e": -1.34}}, "mean_stress_in_the_plane_GPa": -5.2}, "r²SCAN": {"a_b_c_A": [5.233, 5.028, 5.363], "angles_deg": [98.3, 90.0, 90.0]}, "PBEsol": {"a_b_c_A": [5.208, 5.011, 5.341], "angles_deg": [98.5, 90.0, 90.0]}, "LDA": {"a_b_c_A": [5.163, 4.974, 5.287], "angles_deg": [98.5, 90.0, 90.0]}, "gap_eV": {"r²SCAN+rVV10": 2.61, "r²SCAN": 2.55, "PBEsol": 2.32, "LDA": 2.38, "HSE06": 4.25}, "last_filled_and_first_empty_levels'_shifts_from_the_polar_phase_eV": {"HSE06": [-0.09, 0.09]}}, "antipolar orthorhombic (Pbca)": {"search": "PET-MAD relaxed 19 starts, of which 19 kept this phase, and r²SCAN+rVV10 refined 3.", "r²SCAN+rVV10": {"a_b_c_A": [5.218, 5.016, 5.117], "angles_deg": [90.0, 90.2, 90.0], "volume_per_cation_site_A3": 33.48, "by_element": {"Ce": {"coordination": 6.8, "bond_A": 2.257, "bader_charge_e": 2.41}, "Hf": {"coordination": 6.9, "bond_A": 2.132, "bader_charge_e": 2.73}, "Zr": {"coordination": 6.8, "bond_A": 2.145, "bader_charge_e": 2.69}, "O": {"coordination": 3.4, "bond_A": 2.142, "bader_charge_e": -1.34}}, "mean_stress_in_the_plane_GPa": -3.2}, "r²SCAN": {"a_b_c_A": [5.233, 5.028, 5.13], "angles_deg": [90.0, 90.2, 90.0]}, "PBEsol": {"a_b_c_A": [5.208, 5.011, 5.11], "angles_deg": [90.0, 90.2, 90.0]}, "LDA": {"a_b_c_A": [5.163, 4.974, 5.071], "angles_deg": [90.0, 90.2, 90.0]}, "gap_eV": {"r²SCAN+rVV10": 2.56, "r²SCAN": 2.51, "PBEsol": 2.27, "LDA": 2.34, "HSE06": 4.19}, "last_filled_and_first_empty_levels'_shifts_from_the_polar_phase_eV": {"HSE06": [-0.12, 0.0]}}, "tetragonal (P4₂/nmc)": {"search": "PET-MAD relaxed 18 starts, of which 18 kept this phase, and r²SCAN+rVV10 refined 1.", "r²SCAN+rVV10": {"a_b_c_A": [5.218, 5.016, 5.108], "volume_per_cation_site_A3": 33.42, "by_element": {"Ce": {"coordination": 7.6, "bond_A": 2.285, "bader_charge_e": 2.42}, "Hf": {"coordination": 6.6, "bond_A": 2.135, "bader_charge_e": 2.73}, "Zr": {"coordination": 6.8, "bond_A": 2.153, "bader_charge_e": 2.7}, "O": {"coordination": 3.3, "bond_A": 2.152, "bader_charge_e": -1.35}}, "mean_stress_in_the_plane_GPa": -3.1, "rms_shift_from_the_pure_phase_A": 0.06, "share_of_Hf_and_Zr_with_eight_bonds_of_those_that_vacancies_allow": 1}, "r²SCAN": {"a_b_c_A": [5.233, 5.028, 5.121]}, "PBEsol": {"a_b_c_A": [5.208, 5.011, 5.098]}, "LDA": {"a_b_c_A": [5.163, 4.974, 5.056]}, "gap_eV": {"r²SCAN+rVV10": 2.79, "r²SCAN": 2.74, "PBEsol": 2.48, "LDA": 2.52, "HSE06": 4.31}, "last_filled_and_first_empty_levels'_shifts_from_the_polar_phase_eV": {"HSE06": [-0.2, 0.05]}}, "non-polar orthorhombic (Pbcn)": {"search": "PET-MAD relaxed 19 starts, of which 17 kept this phase, and r²SCAN+rVV10 refined 1.", "r²SCAN+rVV10": {"a_b_c_A": [5.218, 5.016, 5.649], "angles_deg": [90.0, 90.3, 90.0], "volume_per_cation_site_A3": 36.96, "by_element": {"Ce": {"coordination": 5.8, "bond_A": 2.237, "bader_charge_e": 2.44}, "Hf": {"coordination": 5.8, "bond_A": 2.086, "bader_charge_e": 2.74}, "Zr": {"coordination": 5.8, "bond_A": 2.097, "bader_charge_e": 2.7}, "O": {"coordination": 2.9, "bond_A": 2.097, "bader_charge_e": -1.35}}, "mean_stress_in_the_plane_GPa": 0.8}, "r²SCAN": {"a_b_c_A": [5.233, 5.028, 5.695], "angles_deg": [90.0, 90.1, 90.0]}, "PBEsol": {"a_b_c_A": [5.208, 5.011, 5.659], "angles_deg": [90.0, 90.2, 90.0]}, "gap_eV": {"r²SCAN+rVV10": 2.48, "r²SCAN": 2.46, "PBEsol": 2.23, "HSE06": 4.16}, "last_filled_and_first_empty_levels'_shifts_from_the_polar_phase_eV": {"HSE06": [-0.31, -0.22]}}, "best-oriented polar": {"search": "PET-MAD relaxed 20 starts, of which 20 kept this phase, and r²SCAN+rVV10 refined 4.", "r²SCAN+rVV10": {"a_b_c_A": [5.218, 5.016, 5.126], "angles_deg": [89.6, 90.1, 90.0], "volume_per_cation_site_A3": 33.54, "by_element": {"Ce": {"coordination": 6.7, "bond_A": 2.255, "bader_charge_e": 2.41}, "Hf": {"coordination": 6.8, "bond_A": 2.128, "bader_charge_e": 2.73}, "Zr": {"coordination": 6.8, "bond_A": 2.14, "bader_charge_e": 2.69}, "O": {"coordination": 3.4, "bond_A": 2.137, "bader_charge_e": -1.34}}, "mean_stress_in_the_plane_GPa": -4.7}, "r²SCAN": {"a_b_c_A": [5.233, 5.028, 5.14], "angles_deg": [89.6, 90.1, 90.0]}, "PBEsol": {"a_b_c_A": [5.208, 5.011, 5.12], "angles_deg": [89.6, 90.1, 90.0]}, "LDA": {"a_b_c_A": [5.163, 4.974, 5.08], "angles_deg": [89.6, 90.1, 90.0]}, "gap_eV": {"r²SCAN+rVV10": 2.43, "r²SCAN": 2.38, "PBEsol": 2.14, "LDA": 2.2, "HSE06": 4.07}, "last_filled_and_first_empty_levels'_shifts_from_the_polar_phase_eV": {"HSE06": [0.0, 0.0]}}}, "r²SCAN+rVV10_structure_of_the_polar_phase": {"cell_A": [[10.435, 0.0, 0.0], [0.0, 10.032, 0.0], [-0.012, 0.07, 10.252]], "fractional_positions": {"Ce": "0.0102 0.0008 0.0063; 0.2409 0.5028 0.2558", "Hf": "0.0156 0.0109 0.4997; 0.9822 0.2414 0.7505; 0.0137 0.5107 0.5041; 0.9831 0.7383 0.2519; 0.2666 0.2402 0.5025; 0.2670 0.7452 0.5030; 0.4857 0.2396 0.2470; 0.4843 0.2413 0.7502; 0.5161 0.5085 0.9987; 0.5163 0.5110 0.4998; 0.4860 0.7446 0.2495; 0.7333 0.0101 0.7487; 0.7640 0.2443 0.9993; 0.7662 0.2422 0.5003; 0.7646 0.7372 0.9975", "Zr": "0.9826 0.2434 0.2527; 0.0142 0.5103 0.9976; 0.9838 0.7397 0.7457; 0.2384 0.0093 0.2544; 0.2331 0.0106 0.7471; 0.2664 0.2383 0.9948; 0.2340 0.5080 0.7497; 0.2675 0.7388 0.9991; 0.5170 0.0080 0.9979; 0.5167 0.0114 0.4993; 0.4846 0.7417 0.7496; 0.7348 0.0104 0.2495; 0.7329 0.5095 0.2502; 0.7327 0.5077 0.7479; 0.7655 0.7438 0.4996", "O": "0.1354 0.1467 0.1290; 0.1186 0.1493 0.3777; 0.1297 0.1484 0.6241; 0.1211 0.1505 0.8702; 0.0607 0.4103 0.1788; 0.1772 0.4100 0.4486; 0.0609 0.4146 0.6877; 0.1852 0.4131 0.9355; 0.1254 0.6546 0.1223; 0.1160 0.6504 0.3810; 0.1329 0.6462 0.6246; 0.1178 0.6444 0.8727; 0.0706 0.9114 0.2025; 0.1873 0.9176 0.4423; 0.0636 0.9131 0.6816; 0.1888 0.9075 0.9259; 0.3853 0.1009 0.1244; 0.3701 0.1112 0.3755; 0.3828 0.1076 0.6238; 0.3693 0.1034 0.8724; 0.3203 0.3298 0.1718; 0.4247 0.3507 0.4197; 0.3150 0.3375 0.6814; 0.4345 0.3404 0.9266; 0.3906 0.6116 0.1217; 0.3737 0.6164 0.3812; 0.3822 0.6054 0.6254; 0.3685 0.6034 0.8749; 0.3174 0.8394 0.1819; 0.4333 0.8465 0.4277; 0.3166 0.8400 0.6803; 0.4364 0.8386 0.9302; 0.6316 0.1478 0.1246; 0.6184 0.1498 0.3754; 0.6330 0.1477 0.6257; 0.6165 0.1462 0.8747; 0.5635 0.4121 0.1790; 0.6805 0.4114 0.4326; 0.5635 0.4103 0.6781; 0.6818 0.4111 0.9299; 0.6337 0.6474 0.1257; 0.6174 0.6479 0.3754; 0.6313 0.6458 0.6248; 0.6172 0.6450 0.8758; 0.5702 0.9111 0.1806; 0.6839 0.9130 0.4291; 0.5659 0.9128 0.6805; 0.6871 0.9105 0.9290; 0.8763 0.1146 0.1303; 0.8676 0.1063 0.3778; 0.8822 0.1054 0.6248; 0.8600 0.1121 0.8710; 0.8129 0.3432 0.1794; 0.9302 0.3435 0.4310; 0.8149 0.3398 0.6785; 0.9332 0.3383 0.9312; 0.8801 0.6066 0.1245; 0.8678 0.6069 0.3749; 0.8805 0.6054 0.6239; 0.8651 0.6006 0.8735; 0.8249 0.8477 0.1697; 0.9332 0.8417 0.4310; 0.8145 0.8411 0.6792; 0.9312 0.8271 0.9231"}}, "notes_on_the_results": {"doubts": ["In LDA, the Pbcn phase relaxed to a structure nearer to the tetragonal phase. It ended 0.07 Å rms from the pure tetragonal phase, with 0 atoms over 0.7 Å from its sites, and 6% of the way to the polar phase."]}, "run_times": ["one phase's search with PET-MAD, and its r²SCAN+rVV10 relaxations in our DFT code, 10 runs (96 atoms): 177 to 394 s each on 4 vCPUs (AMD EPYC).", "tighter r²SCAN+rVV10 relaxations of the phases in our DFT code, 7 runs (96 atoms): 70 to 99 s each on 8 vCPUs (AMD EPYC, Intel Xeon).", "one phase's r²SCAN+rVV10 relaxations in our DFT code as a clamped film, with starts and steps from PET-MAD, 6 runs (96 atoms): 206 to 422 s each on 8 vCPUs (AMD EPYC, Intel Xeon).", "r²SCAN+rVV10 single points in our DFT code, with a search for lower electronic states and Bader charges (96 atoms): 2,545 s on 8 vCPUs (AMD EPYC).", "the phases, bands and saddle relaxed again in r²SCAN, in our DFT code, with steps from PET-MAD (96 atoms): 2,469 s on 8 vCPUs (AMD EPYC).", "tighter r²SCAN relaxations of the phases in our DFT code (96 atoms): 474 s on 8 vCPUs (AMD EPYC).", "r²SCAN single points in our DFT code, with a search for lower electronic states (96 atoms): 3,079 s on 8 vCPUs (Intel Xeon).", "the phases, bands and saddle relaxed again in PBEsol, in our DFT code, with steps from PET-MAD (96 atoms): 2,073 s on 8 vCPUs (AMD EPYC).", "tighter PBEsol relaxations of the phases in our DFT code (96 atoms): 336 s on 8 vCPUs (AMD EPYC).", "PBEsol single points in our DFT code, with a search for lower electronic states (96 atoms): 872 s on 8 vCPUs (Intel Xeon).", "the phases, bands and saddle relaxed again in LDA, in our DFT code, with steps from PET-MAD (96 atoms): 2,859 s on 8 vCPUs (Intel Xeon).", "tighter LDA relaxations of the phases in our DFT code (96 atoms): 306 s on 8 vCPUs (Intel Xeon).", "LDA single points in our DFT code, with a search for lower electronic states (96 atoms): 838 s on 8 vCPUs (Intel Xeon).", "HSE06 single points in our DFT code, with a search for lower electronic states (96 atoms): 7,980 s on 16 vCPUs (Intel Xeon)."]}